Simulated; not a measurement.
{"step": "SiI2N(CH3)2* → SiIN(CH3)2* + I*", "face": "Mo₅Si₃(110)", "about": "Part of a network of reactions for the thermal atomic layer deposition of Mo5Si3 on itself. The slab was cut from the crystal at rev-vdW-DF2's lattice (a = 9.661, c = 4.905 Å), and is 6.8 Å thick, with its lowest 39% of atoms held and Si outermost. In rev-vdW-DF2 it had the lowest surface energy of 18 endings of 3 low-index faces that aren't polar, each in its smallest cell, at chemical potentials midway between those of the film's equilibria with its two neighbouring solids. In rev-vdW-DF2's tests of this slab with Cl, CO and an adatom, a finer k-mesh than the energies' moved an energy of adsorption by up to 0.01 eV (0.7%), a wider cell (where the site was the same) by 0.010 eV (0.5%), and more held layers by 0.11 eV (5.8%), where the percentages are of those energies' mean size.", "method": "Plane-wave PAW DFT in our DFT code. rev-vdW-DF2 made the structures and vibrations, from starts that learned potentials proposed, and r²SCAN+rVV10, optB88-vdW and RPBE are single points on those structures. optB88-vdW is close kin to rev-vdW-DF2, so their agreement shows little, and RPBE has no dispersion, so it binds large fragments too weakly. A star marks what is adsorbed. Each fragment is alone in its cell on a clean face, where a film that grows is crowded and rough. Energies are electronic, with no zero-point energy unless they say so. The slab is Mo30Si24, with its lowest 21 atoms held, in a cell of 1.01 nm² by 25 Å, with a dipole correction. Its k-mesh is 2×2 shifted for structures and 3×3 for energies, which are extrapolated from a Gaussian smearing of 0.2 eV. Each energy had a search for lower electronic states. rev-vdW-DF2's also tested for a magnet, and the other methods have spin only where it found one. Wavenumbers are with the slab held still, so by the reduced mass the stretch of a bond to one of its atoms is too low, by up to about half where that atom is much the lighter. Reactants and products are each at their lowest found, and apart, from runs that aren't among those timed here. Atoms count as bonded within 1.22 times the sum of their covalent radii plus 0.1 Å, and hollows of different stacking aren't told apart.", "search": "The learned potential PET-MAD began 18 scans and 40 guesses with the bonds half made, and refined the lowest, which it also tried at 24 other places. Another learned potential climbed from 32 copies of the lowest tops. DFT tried 3 of the lowest paths, and a lower one may exist. Moves between sites and conformers are taken to be faster than the step. One calculator jumped between all these structures, which is the likely cause of any warning on its trajectory's energy.", "known_errors": ["Against 15 barriers of small molecules on Ru, Rh, Ir and NiAl, derived from measurements (three are those of functionals that match molecular beams, one of them RPBE), the mean absolute error was 0.41 eV (46% of the mean size) in rev-vdW-DF2, 0.50 (55%) in r²SCAN+rVV10, 0.35 (39%) in optB88-vdW and 0.16 (18%) in RPBE. On average rev-vdW-DF2 put the 7 from the gas 0.56 eV (77%) too low, the 5 splittings on the surface 0.29 eV (31%) too low and the 3 recombinations 0.28 eV (22%) too high. In rev-vdW-DF2, 29 differences between them of over 0.2 eV (0.87 on average) were 58% off, and 86% had the right sign. So rev-vdW-DF2 missed our pass mark (0.2 eV and 25%, with differences under 50% off and 85% right in sign). RPBE met it. Trends between faces are barely tested. No measured case had a halogen, a precursor or a large ligand, or was on Mo or a silicide.", "A random 162 steps were searched again on PET-MAD alone, about three times as hard and from another seed. In rev-vdW-DF2 its top was over 0.1 eV lower (about 14% of a typical barrier) in 24, and that much higher in 11. Only 10 of the lower ones were converged saddles that lead to the products, and those were at most 0.5 eV lower.", "As a test of the program alone, VASP made r²SCAN+rVV10 single points on the same structures for 1099 steps of smaller fragments without spin. Its barriers differed from our DFT code's by a mean 0.004 eV (0.6% of their mean size), and by at most 0.03."], "outcome": "The top is a saddle that was converged on DFT's forces, with a negative curvature along its mode. DFT relaxations from its two sides gave the structures before and after it. Those could stop at 0.05 eV/Å, so either may be a shelf and no true minimum.", "top_above_the_reactants_eV": {"rev-vdW-DF2": 0.11, "r²SCAN+rVV10": 0.12, "optB88-vdW": 0.13, "RPBE": 0.09, "range": "0.04 eV, 36% of their mean size (0.02 eV without RPBE)"}, "reaction_energy_eV": {"rev-vdW-DF2": -0.97, "r²SCAN+rVV10": -1.01, "optB88-vdW": -0.96, "RPBE": -1.12, "range": "0.16 eV, 16% of their mean size (0.05 eV without RPBE)", "signs": "agree"}, "rates": {"about": "By transition-state theory, at kT/h over the highest in free energy of the top and the two sides, with no tunnelling, diffusion or count of equivalent paths. Where two fragments meet, a constant is per site, and is to be multiplied by both coverages. The adsorbate's atoms vibrate harmonically on a rigid slab, with imaginary modes and those under 50 cm⁻¹ raised to that, which understates the entropy of what is loosely bound.", "°C": [200, 300, 400], "forward": {"rev-vdW-DF2_zero_point_change_to_the_top_eV": -0.02, "rev-vdW-DF2_prefactor_over_the_top_at_300_°C_per_s": "4.6e+12", "log10_rate_constant_per_s": {"rev-vdW-DF2": [11.7, 11.9, 12.0], "r²SCAN+rVV10": [11.6, 11.8, 11.9], "optB88-vdW": [11.4, 11.6, 11.8], "RPBE": [11.8, 12.0, 12.1], "range": [0.4, 0.4, 0.3], "range_without_RPBE": [0.3, 0.3, 0.2]}}, "backward": {"rev-vdW-DF2_zero_point_change_to_the_top_eV": 0.03, "rev-vdW-DF2_prefactor_over_the_top_at_300_°C_per_s": "3.3e+11", "log10_rate_constant_per_s": {"rev-vdW-DF2": [-0.3, 1.7, 3.2], "r²SCAN+rVV10": [-0.7, 1.4, 2.9], "optB88-vdW": [-0.4, 1.6, 3.1], "RPBE": [-1.7, 0.5, 2.2], "range": [1.4, 1.2, 1.0], "range_without_RPBE": [0.4, 0.3, 0.3]}}}, "in_rev-vdW-DF2": {"apart": {"SiI2N(CH3)2*": "N to 1 Mo; Si to 2 Mo", "SiIN(CH3)2*": "Si to 2 Mo", "I*": "I to 2 Mo"}, "along_the_path": {"before": {"eV_against_the_top_on_the_structures_mesh": -0.08, "parting_Si10–I12_Å": 2.61, "bonded": "N to 1 Mo; Si to 2 Mo"}, "top": {"eV_against_the_top_on_the_structures_mesh": 0.0, "parting_Si10–I12_Å": 3.03, "bonded": "N to 1 Mo; Si to 2 Mo; I to 1 Si"}, "after": {"eV_against_the_top_on_the_structures_mesh": -0.17, "parting_Si10–I12_Å": 4.23, "bonded": "N to 1 Mo; Si to 2 Mo and 1 Si; I to 1 Si"}}, "at_the_top": {"bonds_to_the_slab_Å": {"N5–Mo(s)": [2.58], "Si10–Mo(s)": [2.4, 2.93], "I12–Si(s)": [2.76]}, "own_bonds_Å": {"C1–N5": 1.48, "N5–C6": 1.48, "N5–Si10": 1.79, "Si10–I11": 2.52, "Si10–I12": 3.03}, "bader_charge_e": -0.34, "bader_charges_e": {"C1": 0.3, "N5": -1.38, "C6": 0.29, "Si10": 1.16, "I11": -0.45, "I12": -0.38}, "work_function_eV": {"clean": 4.92, "with_it": 4.47}, "d_band_centre_of_the_bonded_atoms_when_clean_eV": -0.32, "largest_move_of_a_slab_atom_Å": 0.28, "wavenumbers_cm-1": "44i 25 39 48 66 88 104 137 151 184 226 271 292 315 364 413 428 611 903 1002 1064 1097 1120 1207 1380 1403 1408 1424 1429 1442 2904 2921 2968 2981 3009 3037", "structure_Å": "C1 0.00 0.00 2.71; H2 -0.25 -0.33 3.73; H3 1.03 0.40 2.71; H4 -0.69 0.80 2.41; N5 -0.07 -1.14 1.78; C6 0.92 -2.15 2.22; H7 0.84 -3.07 1.62; H8 0.75 -2.41 3.28; H9 1.93 -1.75 2.10; Si10 -1.67 -1.82 1.31; I11 -3.37 -0.67 2.76; I12 -1.90 -4.49 2.74; Mo(s) 0.06 -0.64 -0.74; Mo(s) -1.86 -2.63 -0.94; Si(s) -2.32 -4.99 0.06"}}, "run_times": ["a search for a fragment's poses with the learned potential PET-MAD (66 atoms): 655 s on 16 vCPUs (Intel Xeon).", "a search for a step's saddles with the learned potential PET-MAD (66 atoms): 575 s on 16 vCPUs (AMD EPYC).", "rev-vdW-DF2 search for a saddle and its ends in our DFT code, with the learned potential PET-MAD choosing the steps (66 atoms): 502 s on 16 vCPUs (AMD EPYC).", "rev-vdW-DF2 relaxation of a slab in our DFT code (54 atoms): 20 s on 16 vCPUs (AMD EPYC).", "rev-vdW-DF2 single point on a slab in our DFT code, with a search for lower electronic states, 3 runs (54 to 66 atoms): 17 to 364 s each on 16 vCPUs (AMD EPYC, Intel Xeon).", "r²SCAN+rVV10 single point on a slab in our DFT code, with a search for lower electronic states, 2 runs (54 to 66 atoms): 51 to 151 s each on 16 vCPUs (AMD EPYC).", "optB88-vdW single point on a slab in our DFT code, with a search for lower electronic states, 2 runs (54 to 66 atoms): 41 to 110 s each on 16 vCPUs (Intel Xeon).", "RPBE single point on a slab in our DFT code, with a search for lower electronic states, 2 runs (54 to 66 atoms): 31 to 41 s each on 16 vCPUs (AMD EPYC, Intel Xeon).", "searches for saddles and their ends with a learned potential, and not DFT (66 atoms): 20 s on one shared H100.", "rev-vdW-DF2 force constants of an adsorbate by finite differences in our DFT code, 2 runs (66 atoms): 510 to 805 s each on 16 vCPUs (AMD EPYC, Intel Xeon)."]}